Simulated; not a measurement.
{"defect": "a regular O atom, as a place where a carrier may trap itself", "place": "0.6 Å into the amorphous SiO₂ from interface 2, monoclinic HfO₂(001) over amorphous SiO₂", "stack": "monoclinic HfO₂(001) on amorphous SiO₂", "series": ["regular sites of one stack as traps, in a stack of monoclinic HfO₂(001) on amorphous SiO₂"], "model": "The clean cell has 267 atoms and is 11.5 × 11.6 Å in the plane. It repeats 13 Å of monoclinic HfO₂ and 14 Å of amorphous SiO₂, with no vacuum. The periodic stack has 13 Å of monoclinic HfO₂(001), at its own lattice, and 14 Å of amorphous SiO₂, with two abrupt interfaces and no hydrogen. The glass was melted and quenched between the crystal's faces, with springs to keep the crystal whole, on the learned potential NEP89, and then annealed on the learned potential PET-MAD, while a restraint kept the layers from polarising along the normal. This one was chosen from 8 that r²SCAN relaxed, by their energies, gaps, built-in fields and odd coordinations. r²SCAN aged it by keeping whichever of 377 local disturbances lowered it, and relaxed its atoms and its period. It is one model of many possible local structures.", "method": "Plane-wave PAW DFT in our DFT code, with waves that fade out about a cutoff of 510 eV and end at 561, the one k-point (¼, ¼, ¼) and 0.01 eV of Gaussian smearing. The meta-GGA r²SCAN and the screened hybrid HSE06 each relaxed all the atoms, at a fixed lattice. The learned potential PET-MAD, which knows no charge, relaxed 40 starts near this site and proposed 6 forms. Rough neutral single points, and then the relaxed states' orbitals, suggested which charges could be stable with the Fermi level between about -0.6 and 6.9 eV on HSE06's scale below. No charge past ±4 was tried, nor past ±2 in a cell that differs from the clean one only by an O atom or an added H. r²SCAN relaxed the likeliest forms, and some that were built by rule, with the charge +2, +1 or 0. In each charge that it held, it also relaxed any new form among the lowest two that another learned potential found from those forms and 32 or more distortions. That search had two rounds, whose starts and forms are counted together, repeats included. The second had more and other distortions, and handed up to twice as many forms to r²SCAN. HSE06 relaxed the lowest of them and further starts, with the charge +2, +1 or 0. Each charge's lowest state was then solved again, in every functional, with a free spin and a search for lower electronic states. A charge counts only if it stays at the defect. Its periodic images are removed by this study's own solution of Komsa and Pasquarello's model, with a Gaussian charge and a fitted dipole between layers of calculated permittivity, lined up at the far atoms. As a check, HSE06 relaxed each state again in a cell of twice the area, without that search. A layer's band edges are calculated apart, in the same functional on a k-mesh, and lined up by the potential at its inner atoms. They are the bulk material's, and lack a thin layer's confinement, though a monolayer's are those of the lone sheet. A crystal's have r²SCAN's shift from spin–orbit coupling, which nothing else has, and a glass's lie in the tails of its bands. No energy has vibrations or temperature.", "known_errors": "Against 10 measured levels of dangling bonds at Si and SiC under SiO₂, HSE06 was 0.58 eV off on average (28% of the gap). That failed our check, as it did no better between like cases than predicting no change. On Si its +1/0 levels were on average 0.31 eV too low (28%), and its 0/−1 levels 0.13 eV too high (12%). On SiC those of a C adatom over a second-layer C, which may not be the measured centre, were 2.01 eV too high (62%). Against 46 measured levels of main-group defects in bulk crystals, placed in the middle of such stacks' channels, HSE06 gave a value for 43, and was 0.13 eV off on average (7% of the gap). That missed our marks, but beat predicting no change between like cases. Against 24 measured levels of transition metals placed likewise, HSE06 was 0.18 eV off on average (13% of the gap). That passed our check. Against 9 measured levels in insulators, which are less surely assigned, HSE06 gave a value for 7, and was 0.54 eV off on average (8% of the insulator's calculated gap), mostly too low. That missed our marks, but beat predicting no change between like cases. Against 36 measured valence offsets at insulators, HSE06 was 0.73 eV off on average (36% of their size), mostly too low. That missed our marks, but beat predicting no change between like cases. HSE06's isotropic hyperfine couplings were a median of 22% from 9 measured ones. That missed our marks, but beat predicting no change between like cases. This stack's HSE06 barrier for holes from monoclinic HfO₂ into amorphous SiO₂, as a mean over its interfaces, is 0.44 eV (43%) under the median of 2 laboratories' measurements. A 4×4 k-mesh moved r²SCAN's formation energies of seven defects by up to 0.03 eV (about 1%) in a stack on Si that is 12 Å wide, and a Si vacancy's by 0.18 eV (about 5%) in one of 11 Å. The search for forms had one round unless the method says two, and it can miss a lower one, above all in a glass. After one round, a harder search put some charge over 0.1 eV lower in r²SCAN in 18 of 70 random defects, by 0.55 eV on average (19% of those formation energies) and up to 1.3. After two, a third round did so in 8 of 50 others, by 0.47 eV on average (23% of those formation energies) and up to 1.0. A state with fewer than two unpaired electrons had our DFT code's light search for lower electronic states, and its standard one lowered none of 180 such states. In 139 defects, VASP's r²SCAN levels on the same structures differed by 0.02 eV on average (0.8% of the first layer's HSE06 gap).", "notes": ["The clean stack has this site as it stands, so the formation energies are only those of charging or reshaping it.", "The defect may have further levels in its own layer's wider gap, since a charge whose orbital lies in the bands of monoclinic HfO₂ can't be kept on it here."], "conventions": "Edges, levels and orbitals count from each functional's own valence edge of monoclinic HfO₂, where that layer comes nearest to the defect. A formation energy has the Fermi level there. Atoms keep their numbers in the clean stack. The near atoms' places count from the defect's centre, with z across the layers. Each is at its periodic image nearest that, so a bond may cross the cell's edge. An IAO charge is an atom's charge in our DFT code's intrinsic atomic orbitals. A distortion includes any shift of whole layers against each other, which so small a cell can exaggerate.", "the_site_in_the_clean_stack_in_HSE06": {"atoms": [{"atom": "O139", "bonds_angstrom": ["Si 1.591", "Hf 2.056"], "bond_angles_degrees": [133.9], "iao_charge": -0.88}]}, "band_edges_eV": {"HSE06": {"monoclinic HfO₂": {"valence": 0.0, "conduction": 5.68}, "amorphous SiO₂": {"valence": -0.61, "conduction": 6.86}}, "HISS": {"monoclinic HfO₂": {"valence": 0.0, "conduction": 6.51}, "amorphous SiO₂": {"valence": -0.67, "conduction": 7.87}}, "TASK": {"monoclinic HfO₂": {"valence": 0.0, "conduction": 5.51}, "amorphous SiO₂": {"valence": -0.54, "conduction": 7.95}}, "r²SCAN": {"monoclinic HfO₂": {"valence": 0.0, "conduction": 4.58}, "amorphous SiO₂": {"valence": -0.5, "conduction": 5.86}}, "G₀W₀ from HSE06, in the bulk crystal, on HSE06's scale, with no like correction to the defect's levels": {"known_error": "G₀W₀'s edges aren't shown to be better than the hybrids'. It has no vertex terms or vibrations, its gap of Si is 1.41 eV, or 26% over the 1.12 measured at room temperature, and a start from r²SCAN made seven crystals' gaps 6 to 15% narrower.", "monoclinic HfO₂": {"valence": -0.84, "conduction": 5.76}}}, "lowest held charges as the Fermi level rises through the gap of monoclinic HfO₂": {"HSE06": ["+2", "0"], "HISS": ["+2", "0"], "TASK": ["0"], "r²SCAN": ["0"]}, "charge_transition_levels": [{"charges": "+2/+1", "eV": {"HSE06": 0.8, "HISS": 1.37, "TASK": -0.22}, "against monoclinic HfO₂": {"in the gap": ["HSE06", "HISS"], "under the valence edge": ["TASK"]}, "in_HSE06": {"both_charges_can_be_the_lowest": false, "mass_weighted_distortion_angstrom_root_u": 4.8, "note": "The two charges differ in their bonds, so the distortion and any relaxation energy include that rebonding, which may have a barrier.", "from the edges of monoclinic HfO₂, eV": {"over_valence": 0.8, "under_conduction": 4.88}, "from the edges of amorphous SiO₂, eV": {"over_valence": 1.41, "under_conduction": 6.06}, "at the fixed atoms of charge +2": {"vertical_level_eV": 5.43, "relaxation_energy_eV": 4.63}, "eV in a cell of twice the area": 0.81}}, {"charges": "+2/0", "eV": {"HSE06": 0.7, "HISS": 1.18, "TASK": -0.25}, "against monoclinic HfO₂": {"in the gap": ["HSE06", "HISS"], "under the valence edge": ["TASK"]}, "in_HSE06": {"both_charges_can_be_the_lowest": true, "mass_weighted_distortion_angstrom_root_u": 10.3, "note": "The two charges differ in their bonds, so the distortion and any relaxation energy include that rebonding, which may have a barrier.", "from the edges of monoclinic HfO₂, eV": {"over_valence": 0.7, "under_conduction": 4.98}, "from the edges of amorphous SiO₂, eV": {"over_valence": 1.32, "under_conduction": 6.16}, "eV in a cell of twice the area": 0.71}}, {"charges": "+1/0", "eV": {"HSE06": 0.61, "HISS": 0.99, "TASK": -0.27}, "against monoclinic HfO₂": {"in the gap": ["HSE06", "HISS"], "under the valence edge": ["TASK"]}, "in_HSE06": {"both_charges_can_be_the_lowest": false, "mass_weighted_distortion_angstrom_root_u": 6.2, "note": "The two charges differ in their bonds, so the distortion and any relaxation energy include that rebonding, which may have a barrier.", "from the edges of monoclinic HfO₂, eV": {"over_valence": 0.61, "under_conduction": 5.08}, "from the edges of amorphous SiO₂, eV": {"over_valence": 1.22, "under_conduction": 6.25}, "at the fixed atoms of charge +1": {"vertical_level_eV": 2.73, "relaxation_energy_eV": 2.12}, "eV in a cell of twice the area": 0.61}}], "U = E(q+1) + E(q−1) − 2E(q), in eV, by q": {"+1": {"HSE06": -0.2, "HISS": -0.38, "TASK": -0.06}}, "charge_states": [{"charge": "+2", "formation_energy_eV": {"HSE06": -1.41, "HISS": -2.36}, "in_HSE06": {"net_spin_moment_mu_B": 0, "atoms": [{"atom": "O139", "bonds_angstrom": {"O137": 1.465, "Si172": 1.716, "Hf1": 2.444}, "bond_angles_degrees": [100.1, 106.5, 127.7], "iao_charge": -0.45, "iao_charge_in_the_clean_stack": -0.88}, {"atom": "Hf4", "bonds_angstrom": {"O131": 1.921, "O203": 2.0, "O126": 2.017, "O209": 2.144, "O120": 2.149, "O101": 2.516}, "iao_charge": 1.58, "iao_charge_in_the_clean_stack": 1.6}, {"atom": "O137", "bonds_angstrom": {"O139": 1.465, "Si180": 1.747, "Hf10": 2.448}, "bond_angles_degrees": [102.3, 103.4, 130.8], "iao_charge": -0.44, "iao_charge_in_the_clean_stack": -0.87}], "new_bonds_angstrom": {"O137–O139": 1.47}, "broken_bonds_angstrom": {"Hf4–O137": 3.59}, "largest_move_of_a_host_atom_angstrom": {"within 5 Å": 0.96, "beyond": 0.51}, "localised_orbitals": [{"eV": 4.72, "spin": "both", "filling": 0.0, "share_on_the_near_atoms": 0.87, "largest_shares": {"O139": 0.35, "O137": 0.35}}], "included_correction_for_periodic_images_eV": 0.25, "near_atoms_angstrom": {"O139": [0.41, -0.3, -0.04], "Si172": [-0.41, -1.77, -0.34], "O137": [1.75, -0.81, 0.25], "Hf1": [-0.09, 1.37, 1.68], "O258": [-1.99, 1.0, 0.65], "O230": [-1.9, -1.52, -0.75], "O127": [0.49, -0.41, 2.54], "O217": [1.93, 1.61, 1.03], "O193": [-0.5, -2.55, 1.07], "Si180": [2.75, 0.61, 0.03], "O200": [0.63, 1.95, -1.99], "O229": [0.5, -2.5, -1.4], "O252": [-0.15, 3.0, 0.41], "Si169": [-0.31, 2.99, -1.21], "Si173": [-2.8, 1.67, -0.71], "O144": [2.86, 0.86, -1.53], "Hf10": [1.41, -2.22, 2.22], "O209": [4.16, 0.78, 0.77], "O203": [4.14, -1.61, 0.08], "O101": [3.05, -1.44, 3.22], "O131": [-4.62, -0.67, 1.2], "Hf4": [5.02, -0.92, 1.74], "O120": [4.66, 0.63, 3.19], "O126": [5.11, -2.81, 2.46]}}, "change of HSE06's formation energy in a cell of twice the area, eV": -0.01}, {"charge": "+1", "formation_energy_eV": {"HSE06": -0.61, "HISS": -0.99}, "in_HSE06": {"net_spin_moment_mu_B": 1, "atoms": [{"atom": "O139", "bonds_angstrom": {"Si172": 1.637, "Hf1": 2.193}, "bond_angles_degrees": [132.9], "iao_charge": -0.69, "iao_charge_in_the_clean_stack": -0.88}, {"atom": "O137", "bonds_angstrom": {"Si180": 1.651, "Hf10": 2.191}, "bond_angles_degrees": [142.2], "iao_charge": -0.68, "iao_charge_in_the_clean_stack": -0.87}, {"atom": "Hf4", "bonds_angstrom": {"O131": 1.916, "O203": 1.964, "O126": 2.03, "O209": 2.129, "O120": 2.192, "O101": 2.567}, "iao_charge": 1.59, "iao_charge_in_the_clean_stack": 1.6}], "broken_bonds_angstrom": {"Hf4–O137": 3.22}, "largest_move_of_a_host_atom_angstrom": {"within 5 Å": 0.58, "beyond": 0.3}, "hirshfeld_spins": {"O137": 0.45, "O139": 0.43}, "hyperfine_couplings_MHz": [{"atom": "O139", "isotope": "O-17", "isotropic": -65.7, "principal_values": [-223.7, 12.9, 13.8]}, {"atom": "O137", "isotope": "O-17", "isotropic": -56.4, "principal_values": [-220.4, 25.3, 25.9]}, {"atom": "O203", "isotope": "O-17", "isotropic": -17.8, "principal_values": [-34.7, -9.4, -9.2]}, {"atom": "Si172", "isotope": "Si-29", "isotropic": 18.4, "principal_values": [17.3, 18.5, 19.3]}], "localised_orbitals": [{"eV": 2.07, "spin": "down", "filling": 0.0, "share_on_the_near_atoms": 0.91, "largest_shares": {"O137": 0.41, "O139": 0.4}}], "included_correction_for_periodic_images_eV": 0.05, "near_atoms_angstrom": {"O139": [0.1, -0.06, -0.03], "Si172": [-0.42, -1.6, -0.27], "Hf1": [-0.12, 1.34, 1.64], "O137": [2.03, -0.94, 0.49], "O258": [-2.1, 1.07, 0.69], "O230": [-1.96, -1.62, -0.71], "O127": [0.48, -0.38, 2.6], "Si180": [2.66, 0.53, 0.1], "O217": [1.91, 1.62, 1.09], "O229": [0.53, -2.33, -1.33], "O193": [-0.49, -2.47, 1.11], "O200": [0.61, 2.04, -2.06], "O252": [-0.17, 3.02, 0.4], "O144": [2.75, 0.81, -1.47], "Si169": [-0.34, 3.02, -1.22], "Si173": [-2.84, 1.69, -0.71], "Hf10": [1.42, -2.17, 2.2], "O209": [4.13, 0.78, 0.77], "O203": [4.39, -1.64, -0.02], "O101": [3.05, -1.43, 3.28], "O131": [-4.61, -0.67, 1.24], "Hf4": [5.01, -0.92, 1.69], "O120": [4.66, 0.64, 3.19], "O126": [5.08, -2.8, 2.45]}}, "change of HSE06's formation energy in a cell of twice the area, eV": -0.01}, {"charge": "0", "formation_energy_eV": {"HSE06": 0.0, "HISS": 0.0, "r²SCAN": 0.0}, "in_HSE06": {"net_spin_moment_mu_B": 0, "atoms": [{"atom": "O139", "bonds_angstrom": {"Si172": 1.591, "Hf1": 2.056}, "bond_angles_degrees": [133.9], "iao_charge": -0.88, "iao_charge_in_the_clean_stack": -0.88}], "largest_move_of_a_host_atom_angstrom": {"within 5 Å": 0.0, "beyond": 0.01}, "included_correction_for_periodic_images_eV": 0.0, "near_atoms_angstrom": {"O139": [0.0, 0.0, 0.0], "Si172": [-0.46, -1.5, -0.24], "Hf1": [-0.15, 1.3, 1.58], "O258": [-2.2, 1.12, 0.72], "O229": [0.57, -2.22, -1.25], "O127": [0.48, -0.36, 2.62], "O230": [-2.0, -1.68, -0.71], "O193": [-0.51, -2.42, 1.13], "O217": [1.91, 1.6, 1.12], "Si180": [2.7, 0.5, 0.18], "O137": [2.5, -0.98, 0.82], "O200": [0.63, 2.1, -2.06], "O252": [-0.17, 3.04, 0.41], "O144": [2.66, 0.69, -1.42], "Si169": [-0.33, 3.05, -1.21], "Hf10": [1.45, -2.13, 2.2], "Si173": [-2.87, 1.7, -0.72]}}, "change of HSE06's formation energy in a cell of twice the area, eV": 0.0}], "charges_tried_and_not_held": {"r²SCAN": {"+2": "the charge or a change of bonds went elsewhere in the stack", "+1": "a hole lay in the stack's own filled states, wholly or in part"}}, "agreement_of_the_functionals": {"formation_energies_of_one_sign": "2 of 2"}, "run_times": ["r²SCAN relaxation in our DFT code (267 atoms): 128 s on 16 vCPUs (AMD EPYC).", "search of the defect's forms with the learned potential PET-MAD, 2 runs (267 atoms): 115 to 301 s each on 16 vCPUs (AMD EPYC, Intel Xeon).", "r²SCAN single point with a search for lower states in our DFT code (267 atoms): 174 s on 32 vCPUs (AMD EPYC).", "r²SCAN rough single points on the proposed forms in our DFT code, 2 runs (267 atoms): 193 to 205 s each on 16 vCPUs (AMD EPYC 9755, Intel Xeon 6975P-C).", "r²SCAN relaxation in our DFT code, 5 runs (267 atoms): 12 to 46 s each on one H100.", "relaxations with a learned potential, and not DFT, 2 runs (267 atoms): 8 to 11 s each on one shared H100.", "r²SCAN single point with a search for lower states in our DFT code (267 atoms): 18 s on one H100.", "HSE06 relaxation in our DFT code (267 atoms): 445 s on 32 vCPUs (AMD EPYC).", "HSE06 single point with a search for lower states in our DFT code (267 atoms): 61 s on one H200.", "HSE06 relaxation in our DFT code, 8 runs (267 to 534 atoms): 27 to 161 s each on one H100.", "HSE06 single point with a search for lower states in our DFT code, 5 runs (267 atoms): 64 to 118 s each on one H100.", "HISS single point with a search for lower states in our DFT code, 3 runs (267 atoms): 77 to 120 s each on one H100.", "HISS single point with a search for lower states in our DFT code (267 atoms): 89 s on one H200.", "TASK single point with a search for lower states in our DFT code, 3 runs (267 atoms): 20 s each on one H100.", "TASK single point with a search for lower states in our DFT code (267 atoms): 20 s on one H200."]}